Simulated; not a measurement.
{"formula": "CoUI6", "space_group": "P-1", "property": "refractive index and optical absorption", "method": {"name": "r²SCAN+U+rVV10 by independent particles, moved to HSE06's gap, without excitons, local fields, phonons or spin–orbit coupling", "program": "dft", "known_error": "We have no test on magnets, and in our tests on 54 other crystals with direct gaps over 1.2 eV, it missed the refractive index measured below the gap by 3% on average."}, "notes": ["Spin–orbit coupling, which is left out, splits a partly filled f shell, and may change the gap and this spectrum markedly.", "The onsets share the error of HSE06's gap. We have no test on such magnets, and in our tests on four magnetic dioxides of actinides HSE06 missed the measured gap by 0.3 eV on average.", "The remaining notes are on the crystal's structure and ground state.", "A partly filled 5f shell has several states in r²SCAN, and a calculation can end in one that is up to 0.1 eV per atom above the lowest, with another gap and another ranking of the magnetic orders. An order of the 5f electrons can distort a crystal far more here than it really does: in our tests it strained a cubic one by 3.5%.", "The ground state's moments on uranium are the spins alone, without the orbital moments that spin–orbit coupling brings. The real moments on uranium, and their order, may be quite different, or they may vanish.", "r²SCAN puts the filled 5f levels of uranium too high and the empty ones too low, so the real gap may be much wider than r²SCAN's, as it was by 1.5 to 2 eV in our tests of three dioxides.", "r²SCAN+U+rVV10 can choose the wrong magnetic order, or give one to a crystal that really has none."], "caution": "Some of these results are doubtful; see the notes after them.", "structure": {"cell": {"a": 6.985, "b": 7.229, "c": 7.253, "alpha": 119.73, "beta": 90.39, "gamma": 90.04}, "sites": [["Co", "1a", 0, 0, 0], ["U", "1d", 0.5, 0, 0], ["I", "2i", 0.2307, 0.0042, 0.3233], ["I", "2i", 0.2331, 0.3243, 0.001], ["I", "2i", 0.2331, 0.6789, 0.6757]], "relaxed_in": "r²SCAN+U+rVV10 (U = 2.3 eV on Co)", "starting_structure": "a calculated one from the Alexandria database"}, "values": {"refractive_index_at_long_wavelengths": 2.12, "electronic_permittivity": 4.49, "refractive_index_at_589_nm": 2.22, "refractive_index_at_589_nm_by_polarisation": {"at 29° from b": 2.16, "at 56° from c": 2.17, "at 12° from a": 2.31}, "birefringence_at_long_wavelengths": 0.121, "birefringence_at_589_nm": 0.156, "abbe_number": null, "onset_of_direct_absorption_at_1_per_μm_eV": 2.65, "onset_above_band_gap_eV": 0.2, "onset_of_direct_absorption_at_10_per_μm_eV": 3.73, "direct_absorption_at_589_nm_per_μm": 0, "efficiency_of_an_ideal_solar_cell_0.5_μm_thick_by_direct_absorption_percent": 5.6}, "ground_state": {"method": "r²SCAN+U+rVV10", "program": "dft", "energy_above_hull_meV_per_atom": 7, "magnetic_order": "antiferromagnetic"}, "notes_on_the_results": {"notes": ["Every transition is moved up by 1.60 eV, which makes the least direct gap 2.50 eV, as in HSE06. The band gap in HSE06 is 2.46 eV, and without phonons nothing is absorbed between the two.", "The transition across r²SCAN+U+rVV10's least direct gap is forbidden or nearly so: its Kane energy 2|p|²/m is under 0.01 eV. No transition at that point up to 3.0 eV higher has a mean Kane energy of 1 eV.", "Some polarisation reaches 1 per μm at 2.61 eV, but from 2.80 to 3.06 eV none does, and only at 3.26 eV do they all. The first polarisation lies at 19° from a and the last nearly perpendicular to the ab plane, 85° apart. In between, the strongest absorption falls back to 0.00 per μm, at 2.91 eV.", "Up to 9 eV, the mean ε₂, smoothed by 0.1 eV, has peaks of 0.17 at 2.7 eV, 3.9 at 4.8 eV and 6.4 at 6.2 eV.", "The mean index rises by 0.1043 from 656 to 486 nm, for an Abbe number of 11.7, which doesn't count, since the crystal absorbs at or near those wavelengths.", "Sunlight (AM1.5G) offers 6.8 mA/cm² above the band gap of 2.46 eV, of which a film 500 nm thick on a mirror, with no reflection at its front, absorbs 2.9. With only the radiative loss of a perfect absorber with that gap, a film's efficiency would be 5.6%. That is as uncertain as the absorption near the edge.", "The shift exceeds the gap that it corrects, so the strength of the absorption near the edge is uncertain. Where that absorption is strong, the index is uncertain too, even at long wavelengths. In a magnet one shift for all transitions is crude, and those within an ion's own shell, which colour many such crystals, are missing. Local fields would lower the index and the absorption most for light polarised perpendicular to its chains. With uranium, spin–orbit coupling could lower the edge by anything from almost nothing to about 1.2 eV, and no value from this spectrum is corrected for that. If p, d or f levels of uranium and I form a band edge, spin–orbit coupling mixes them, which can brighten a weak or forbidden transition, though not one that parity forbids, and can shrink the spread between polarisations. r²SCAN+U+rVV10 misplaces the f levels of uranium, so the transitions from or to them are unreliable.", "A weaker band lies below the main absorption, and the onset at 1 per μm may be either's.", "The remaining notes are on the crystal's structure and ground state.", "The crystal's structure is within 0.1 Å of space group P-31m.", "The crystal's relaxation began in space group C2/m with 8 atoms in the primitive cell, and didn't keep that symmetry."]}, "run_times": {"this_property": ["HSE06 single point with band energies, 2 runs (16 atoms, 12 k-points, bands at 6 k-points, spin-polarised): 48 to 67 min each on 32 vCPUs (Intel Xeon).", "PBEsol+U single point, 2 runs (16 atoms, 4 k-points, spin-polarised): 31 s to 9.7 min each on 4 vCPUs (Intel Xeon).", "PBEsol+U search for the lowest filling of the orbitals (16 atoms, 4 k-points, spin-polarised, light settings): 7.1 min on 4 vCPUs (Intel Xeon).", "r²SCAN+U+rVV10 single point with independent-particle optics, 2 runs (16 atoms, 64 k-points, spin-polarised): 13 min (1 k-point for the optics, 63 empty bands) and 58 min (140 empty bands, k·p interpolation between the k-points) on 32 vCPUs (Intel Xeon).", "Together these used 101 vCPU-hours."]}}